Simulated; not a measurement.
{"formula": "C4H10HgS2", "space_group": "C2/c", "property": "effective masses", "method": {"name": "r²SCAN+rVV10 without spin–orbit coupling or phonons, as the bare bands' conductivity masses, averaged over each edge's carriers at 300 K", "program": "The DFT code and BoltzTraP2 26.3.1", "known_error": "We have no test on crystals of molecules or on bands as narrow as its electrons', whose masses depend strongly on the functional, and whose real carriers often hop as small polarons."}, "notes": ["A carrier's mass is the harmonic mean over directions.", "The distance to the next band is the least at one k-point, among the states within 0.1 eV of the edge.", "Values are capped at 50 mₑ. A heavier mass is only rough, and the interpolation's noise can make it far too light.", "Coordinates of k are in the reciprocal axes of the conventional cell.", "The remaining notes are on the crystal's structure and ground state.", "In a crystal of molecules, the gap in r²SCAN+rVV10 was typically 35 to 45% narrower than by G₀W₀ in our tests."], "structure": {"cell": {"a": 7.278, "b": 4.241, "c": 23.1, "beta": 94.86}, "sites": [["Hg", "4e", 0, 0.1673, 0.25], ["C", "8f", 0.1087, 0.0467, 0.6187], ["C", "8f", 0.2001, 0.0337, 0.0639], ["H", "8f", 0.0349, 0.0295, 0.3848], ["H", "8f", 0.1113, 0.3003, 0.6271], ["H", "8f", 0.1325, 0.0941, 0.5269], ["H", "8f", 0.154, 0.469, 0.4324], ["H", "8f", 0.191, 0.2859, 0.0543], ["S", "8f", 0.227, 0.1475, 0.1822]], "relaxed_in": "r²SCAN+rVV10", "starting_structure": "a measured one from the Crystallography Open Database"}, "values": {"electron_mass_mₑ": 3.3, "electron_masses_by_direction_mₑ": {"along b": 2.6, "at 11° from a": 3.1, "at 11° from the normal to the ab plane": 4.9}, "electron_density_of_states_mass_mₑ": 3.0, "effective_density_of_conduction_states_at_300_K_per_cm3": 1.3e+20, "conduction_bottom_at": "Γ", "distance_to_the_next_conduction_band_eV": 0.0, "hole_mass_mₑ": 2.2, "hole_masses_by_direction_mₑ": {"along a": 1.1, "along b": 2.4, "normal to the ab plane": "over 50"}, "hole_density_of_states_mass_mₑ": 6.5, "effective_density_of_valence_states_at_300_K_per_cm3": 4.1e+20, "valence_top_at": "zone-boundary point k = (0.5, 0.5, 0)", "distance_to_the_next_valence_band_eV": 0.0}, "ground_state": {"method": "r²SCAN+rVV10", "program": "dft", "energy_above_hull_meV_per_atom": 56, "magnetic_order": "none"}, "notes_on_the_results": {"notes": ["Holes, whose edge lies at the zone-boundary point k = (0.5, 0.5, 0): 1.08 mₑ along a, 2.43 along b and 430 normal to the ab plane, with a harmonic mean of 2.24. Their density-of-states mass, with all bands and valleys, is 6.45 mₑ. At the edge's own wavevector, the next band lies 0.01 eV lower. Among the states within 0.1 eV of the edge, that vertical distance falls to zero.", "The remaining notes are on the crystal's structure and ground state.", "Its volume ends 9% smaller and its cell's b ends 10% shorter than in the measured structure from which it began. The calculation leaves out thermal and zero-point expansion."]}, "run_times": {"this_property": ["r²SCAN+rVV10 single point with band energies, 5 runs (34 atoms, 32 k-points): from 7 s (bands at 53 k-points) to 20 s (bands at 320 k-points) on 16 vCPUs (AMD EPYC), summing to 73 s.", "BoltzTraP2, band interpolation and Boltzmann transport (34 atoms, 6 bands, 528 irreducible k-points): 5 s on 4 vCPUs (AMD EPYC).", "Together these used 20 vCPU-minutes."]}}